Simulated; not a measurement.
{"material": "amorphous SiO₂/largely crystalline HfO₂ with an oxide layer of 75% Th and 25% Sr", "family": "dipole layers between amorphous silica and largely crystalline hafnia", "design": {"dopant": "Sr", "codopant": "Th", "share": 75}, "added_cations_1e14_per_cm2": {"Sr": 1.81, "Th": 5.44}, "method": "Learned potentials made this structure. NEP89 quenched the two films, and PET-MAD relaxed them, and then, with every mass set to 25 u, melted the middle of the stack at 5000 K, held it at 3200 K for 4.5 ps, cooled it to 1400 K in 9 ps and then to 100 K, and relaxed it. r²SCAN at 500 eV (PAW, Γ point, dipole correction) then relaxed it for up to 12 steps, towards 0.12 eV/Å. Atoms tagged 0 stayed where the potentials put them, and those tagged 2 moved as one body. The undoped stacks' and crystalline oxides' values were calculated beforehand in the DFT code, with the same PAW files. A threshold shift is the vacuum step of a blank, which is the same stack with a layer of HfO₂, less this stack's.", "check_against_measurements": "This method missed its check: for six elements, differences between mean shifts were 0.32 V off, where 0.25 was allowed and predicting no change gives 0.44. That supports a large change's direction, and not its size. The other quantities are unchecked. Measured with Sr alone, in other stacks: the most negative of five caps of unknown dose (Kirsch et al., Applied Physics Letters, 2008), whose shifts were 0.25 to 0.6 V in size (Sivasubramani et al., VLSI Symposium 2007). No measured shift was compared for Th.", "limits": "There is no silicon channel, gate metal or fixed charge, and the layer was put at the interface by hand. The potentials have no explicit long-range electrostatics. PET-MAD's energies favour large dipoles more than r²SCAN's do, so it probably exaggerates differences between layers. The slab's free faces can set its gap. The melt's height is fixed by an assumed volume for each oxide, which the added thickness mostly repeats.", "note": "This is one small glass. Its step scatters from glass to glass by 0.6 to 1.2 V, depending on the layer, so only the mean of many is a prediction. A state's shares are as the DFT code divides it among the atoms, and another division would give other shares.", "zero_of_the_shifts": "The blank only adds HfO₂ to HfO₂, which should shift nothing, yet its vacuum step lies 0.26 ± 0.05 V from that of the stack with no layer, for an unknown cause. So the zero of these shifts is unsure by about that much, and those from the blank were mostly more negative than the measured ones.", "threshold_shift_of_all_cells_V": {"mean": -0.555, "standard_error": 0.072, "cells": 128, "mean_from_the_stack_with_no_layer": -0.291}, "r2SCAN": {"vacuum_step_hafnia_less_silica_eV": 0.452, "slab_gap_eV": 3.842, "highest_filled_state_shares": {"O": 0.95, "Si": 0.0, "Hf": 0.03, "Sr": 0.0, "Th": 0.02}, "lowest_empty_state_shares": {"O": 0.72, "Si": 0.19, "Hf": 0.0, "Sr": 0.07, "Th": 0.01}, "threshold_shift_V": -2.229, "largest_force_left_eV_per_angstrom": 0.509, "dopants": {"Sr": {"effective_coordination_number": 4.9, "oxygen_bond_angstrom": 2.551, "share_of_its_oxygens_on_Si": 0.82, "share_of_its_oxygens_on_Hf": 0.36}, "Th": {"effective_coordination_number": 5.58, "oxygen_bond_angstrom": 2.343, "share_of_its_oxygens_on_Si": 0.36, "share_of_its_oxygens_on_Hf": 0.61}}, "Si_O_Si_bridges": 39, "oxygens_on_one_Si": 18, "O_O_bonds": 0}, "structure_from_the_learned_potentials": {"cell_angstrom": [10.5, 10.5, 30.0], "elements": "O O Si O Si Si Si O O O O Si O O O O O O O Si O Si O Si O Si Si O O Si O Si O O O O O Si O O Si O Si Si O O Si O O O O Si Si O O O Si O Si O O O O O O O O Si O Si Si O O O O O Hf O O Hf Hf Hf O O Hf O O O O O Hf O O Hf Hf Hf Hf O O O O O Hf O Hf O O O Hf O O O O O O O Hf Hf Hf Hf Hf O Hf Hf O O O O O O Hf O O Hf O O O Hf O O Hf O O O Sr O O Th O O O O Th O Sr O O O Th O Th O Th O Th O", "tags": "1010111001001001011010101001001001000011101110100000010011100111011000101121211111112112222112121211112112212112222211111121211111112111122111111111111111111111111111", "positions_angstrom": [[3.535, 1.201, 9.989], [4.858, 1.587, 7.646], [4.807, 6.593, 9.579], [4.294, 5.002, 6.725], [9.788, 8.095, 11.55], [5.417, 3.357, 15.509], [4.831, 8.454, 16.027], [9.667, 4.363, 6.129], [8.791, 8.791, 8.272], [7.711, 1.91, 14.419], [9.619, 6.216, 7.792], [8.195, 3.984, 6.75], [5.824, 7.254, 10.656], [8.882, 0.385, 5.178], [7.023, 5.058, 6.394], [8.152, 8.057, 11.453], [2.601, 3.229, 5.913], [6.494, 4.263, 14.695], [7.665, 3.377, 10.792], [2.325, 1.642, 6.014], [2.434, 2.984, 13.985], [7.65, 1.052, 6.024], [5.614, 0.931, 11.875], [9.894, 7.629, 8.529], [4.542, 3.953, 11.98], [5.708, 5.776, 6.981], [1.197, 8.036, 6.253], [10.134, 4.08, 10.218], [0.794, 8.129, 7.85], [0.125, 5.529, 6.699], [3.198, 0.874, 12.731], [8.999, 10.402, 8.278], [2.305, 1.253, 7.617], [5.42, 1.061, 19.093], [0.942, 1.291, 5.271], [7.701, 0.554, 7.576], [5.988, 5.991, 8.569], [3.509, 1.893, 8.524], [3.76, 9.428, 11.156], [8.375, 0.641, 12.239], [0.477, 3.41, 11.455], [0.524, 9.231, 5.4], [4.124, 0.452, 11.444], [3.186, 4.801, 11.649], [2.821, 0.797, 15.381], [8.339, 3.732, 8.347], [3.314, 1.684, 14.126], [3.242, 3.494, 8.533], [4.696, 9.592, 7.09], [5.389, 7.23, 6.32], [7.774, 2.646, 5.971], [4.857, 0.524, 6.388], [4.173, 8.086, 6.997], [8.163, 5.862, 10.041], [3.883, 7.493, 8.491], [3.593, 0.827, 5.405], [8.576, 4.281, 9.851], [3.348, 7.785, 15.865], [7.277, 6.695, 11.13], [1.544, 5.079, 7.359], [6.196, 0.616, 5.49], [10.452, 9.618, 11.622], [10.441, 3.97, 12.872], [10.381, 7.621, 10.074], [0.556, 6.672, 5.632], [9.298, 0.438, 9.736], [2.025, 3.754, 11.128], [10.387, 0.167, 5.758], [2.803, 8.039, 6.137], [2.924, 4.26, 7.128], [9.651, 0.576, 11.328], [10.269, 0.291, 7.368], [7.484, 2.841, 20.387], [8.41, 1.099, 22.063], [6.03, 4.532, 22.999], [4.98, 2.783, 21.422], [1.755, 6.278, 23.975], [4.936, 6.308, 21.634], [10.198, 0.488, 16.21], [2.0, 6.332, 20.123], [9.234, 9.289, 16.144], [1.575, 1.2, 16.866], [5.18, 5.274, 18.217], [8.446, 7.963, 21.896], [9.44, 1.03, 23.753], [1.828, 5.646, 15.674], [10.173, 2.625, 19.812], [6.028, 1.031, 23.006], [8.226, 2.779, 24.1], [3.085, 8.03, 23.937], [6.918, 6.284, 22.38], [2.225, 2.578, 18.183], [3.144, 8.102, 20.211], [1.756, 9.775, 23.979], [4.034, 8.073, 22.114], [6.919, 2.781, 22.381], [1.722, 2.984, 20.029], [8.224, 6.274, 24.096], [7.117, 5.716, 20.298], [9.092, 6.394, 19.03], [1.793, 10.174, 18.108], [10.488, 7.794, 15.43], [9.442, 4.53, 23.74], [6.15, 2.628, 16.756], [8.912, 4.538, 19.965], [3.081, 1.028, 23.926], [0.004, 2.772, 23.037], [2.55, 1.061, 20.425], [6.919, 9.782, 22.384], [8.529, 4.531, 21.994], [2.516, 6.248, 22.119], [8.224, 9.776, 24.106], [0.003, 6.277, 23.04], [0.002, 9.776, 23.048], [6.028, 8.031, 23.007], [0.716, 4.525, 24.813], [4.029, 4.549, 22.141], [3.901, 1.004, 22.035], [6.524, 10.162, 18.23], [1.018, 4.167, 14.6], [6.995, 6.315, 18.104], [5.554, 7.04, 16.543], [9.441, 8.03, 23.749], [9.058, 8.361, 19.838], [3.083, 4.532, 23.925], [0.578, 7.795, 20.169], [2.271, 6.29, 18.139], [2.494, 9.733, 22.124], [9.689, 4.973, 15.359], [0.443, 2.858, 16.044], [3.7, 5.939, 16.774], [4.972, 9.81, 21.56], [0.715, 1.03, 24.822], [8.868, 1.143, 20.081], [7.949, 4.233, 18.115], [7.554, 9.963, 20.329], [0.536, 4.895, 20.001], [1.754, 2.777, 23.973], [0.714, 8.024, 24.82], [7.433, 10.264, 16.279], [1.752, 9.655, 19.986], [3.197, 4.473, 20.188], [9.762, 8.59, 17.902], [2.5, 2.884, 22.113], [1.99, 9.469, 9.736], [4.117, 4.151, 15.978], [3.675, 5.744, 10.329], [6.866, 10.38, 13.816], [5.293, 9.009, 14.58], [2.578, 5.677, 12.833], [10.258, 7.16, 12.736], [0.252, 1.762, 11.405], [8.588, 2.418, 16.351], [7.145, 8.215, 18.713], [2.012, 7.711, 13.873], [10.219, 10.159, 20.133], [8.105, 1.158, 18.245], [4.955, 9.526, 17.212], [0.062, 6.408, 17.153], [4.913, 2.145, 14.412], [5.588, 3.178, 18.99], [7.166, 5.767, 12.449], [6.478, 3.229, 12.571], [8.208, 6.805, 16.491], [8.497, 6.493, 14.281], [8.347, 8.78, 14.273]]}, "structure_after_r2SCAN": {"cell_angstrom": [10.5, 10.5, 30.0], "elements": "O O Si O Si Si Si O O O O Si O O O O O O O Si O Si O Si O Si Si O O Si O Si O O O O O Si O O Si O Si Si O O Si O O O O Si Si O O O Si O Si O O O O O O O O Si O Si Si O O O O O Hf O O Hf Hf Hf O O Hf O O O O O Hf O O Hf Hf Hf Hf O O O O O Hf O Hf O O O Hf O O O O O O O Hf Hf Hf Hf Hf O Hf Hf O O O O O O Hf O O Hf O O O Hf O O Hf O O O Sr O O Th O O O O Th O Sr O O O Th O Th O Th O Th O", "tags": "1010111001001001011010101001001001000011101110100000010011100111011000101121211111112112222112121211112112212112222211111121211111112111122111111111111111111111111111", "positions_angstrom": [[3.566, 1.189, 9.984], [4.858, 1.587, 7.646], [4.823, 6.634, 9.577], [4.294, 5.002, 6.725], [9.814, 8.203, 11.548], [5.45, 3.857, 15.506], [5.176, 8.654, 15.742], [9.667, 4.363, 6.129], [8.791, 8.791, 8.272], [7.73, 2.478, 14.295], [9.619, 6.216, 7.792], [8.195, 3.984, 6.75], [5.861, 7.409, 10.549], [8.882, 0.385, 5.178], [7.023, 5.058, 6.394], [8.181, 8.217, 11.366], [2.601, 3.229, 5.913], [6.456, 4.83, 14.676], [7.655, 3.542, 10.773], [2.325, 1.642, 6.014], [2.395, 3.406, 14.134], [7.65, 1.052, 6.024], [5.591, 1.044, 11.965], [9.894, 7.629, 8.529], [4.488, 4.206, 12.086], [5.708, 5.776, 6.981], [1.197, 8.036, 6.253], [10.162, 4.18, 10.133], [0.794, 8.129, 7.85], [0.125, 5.529, 6.699], [3.19, 1.39, 12.762], [8.999, 10.402, 8.278], [2.305, 1.253, 7.617], [5.41, 1.441, 18.845], [0.942, 1.291, 5.271], [7.701, 0.554, 7.576], [5.988, 5.991, 8.569], [3.509, 1.893, 8.524], [3.504, 9.633, 11.544], [8.497, 0.872, 12.237], [0.505, 3.483, 11.362], [0.524, 9.231, 5.4], [4.068, 0.646, 11.596], [3.116, 4.95, 11.684], [2.973, 1.266, 15.448], [8.339, 3.732, 8.347], [3.36, 2.163, 14.168], [3.242, 3.494, 8.533], [4.696, 9.592, 7.09], [5.389, 7.23, 6.32], [7.774, 2.646, 5.971], [4.857, 0.524, 6.388], [4.173, 8.086, 6.997], [8.196, 5.992, 9.947], [3.883, 7.493, 8.491], [3.593, 0.827, 5.405], [8.594, 4.382, 9.816], [3.652, 8.121, 15.554], [7.322, 6.857, 11.026], [1.544, 5.079, 7.359], [6.196, 0.616, 5.49], [10.503, 9.721, 11.573], [10.453, 3.98, 12.773], [10.41, 7.68, 10.076], [0.556, 6.672, 5.632], [9.256, 0.459, 9.727], [2.054, 3.863, 11.07], [10.387, 0.167, 5.758], [2.803, 8.039, 6.137], [2.924, 4.26, 7.128], [9.718, 0.685, 11.279], [10.269, 0.291, 7.368], [7.449, 3.406, 20.259], [8.421, 1.702, 21.978], [6.052, 5.13, 22.91], [4.991, 3.362, 21.329], [1.777, 6.877, 23.886], [4.97, 6.911, 21.54], [10.367, 1.189, 16.075], [2.033, 6.958, 20.044], [9.563, 9.898, 16.041], [1.685, 1.94, 16.799], [5.217, 5.724, 18.23], [8.46, 8.553, 21.819], [9.462, 1.628, 23.664], [1.891, 6.142, 15.585], [10.216, 3.196, 19.702], [6.05, 1.63, 22.917], [8.248, 3.378, 24.011], [3.106, 8.628, 23.848], [6.94, 6.883, 22.291], [2.446, 3.246, 18.177], [3.175, 8.715, 20.112], [1.777, 10.374, 23.89], [4.059, 8.673, 22.026], [6.94, 3.379, 22.292], [1.754, 3.597, 19.991], [8.246, 6.872, 24.007], [7.175, 6.288, 20.224], [9.165, 6.98, 19.002], [1.752, 10.934, 18.064], [10.871, 8.443, 15.548], [9.464, 5.128, 23.651], [6.244, 3.144, 16.712], [8.98, 5.093, 19.88], [3.102, 1.626, 23.837], [0.025, 3.37, 22.948], [2.614, 1.673, 20.356], [6.94, 10.38, 22.295], [8.557, 5.078, 21.904], [2.553, 6.859, 22.035], [8.245, 10.374, 24.017], [0.024, 6.876, 22.951], [0.024, 10.374, 22.959], [6.049, 8.63, 22.918], [0.737, 5.123, 24.724], [4.059, 5.159, 22.061], [3.932, 1.586, 21.978], [6.661, 10.659, 18.013], [1.017, 4.765, 14.374], [7.058, 6.796, 18.132], [5.72, 7.293, 16.495], [9.462, 8.628, 23.66], [9.111, 8.947, 19.762], [3.104, 5.13, 23.836], [0.623, 8.407, 20.088], [2.291, 6.883, 18.04], [2.52, 10.336, 22.04], [9.677, 5.581, 15.056], [0.471, 3.623, 16.117], [3.724, 6.391, 16.73], [5.003, 10.41, 21.483], [0.736, 1.628, 24.733], [8.873, 1.726, 19.989], [8.194, 4.846, 17.949], [7.594, 10.539, 20.223], [0.58, 5.478, 19.94], [1.776, 3.375, 23.884], [0.736, 8.623, 24.731], [7.705, 10.847, 16.117], [1.768, 10.291, 19.912], [3.216, 5.081, 20.132], [9.731, 9.248, 17.861], [2.516, 3.492, 22.033], [2.027, 9.509, 9.8], [4.126, 4.565, 16.034], [3.658, 5.904, 10.394], [7.045, 10.789, 13.875], [5.956, 8.766, 14.294], [2.337, 5.81, 12.808], [10.198, 7.328, 12.796], [0.359, 1.834, 11.212], [8.694, 3.004, 16.286], [7.134, 8.739, 18.622], [2.053, 8.083, 13.783], [10.259, 10.772, 20.116], [8.164, 1.698, 18.14], [5.311, 9.961, 16.665], [0.077, 6.848, 17.03], [4.954, 2.648, 14.416], [5.373, 3.58, 18.895], [7.182, 5.964, 12.353], [6.525, 3.602, 12.614], [8.334, 7.358, 16.473], [8.135, 7.022, 14.326], [8.646, 9.276, 14.22]]}, "run_times": ["melt and quench of 2 cells with the learned potential PET-MAD, 64 runs (166 atoms): 2,112 to 5,669 s each on 4 vCPUs (AMD EPYC, Intel Xeon).", "r²SCAN relaxation, 128 runs (166 atoms): 172 to 1,540 s each on 16 vCPUs (AMD EPYC, Intel Xeon).", "HSE06 single point, 4 runs (166 atoms): 456 to 964 s each on 16 vCPUs (AMD EPYC, Intel Xeon)."]}